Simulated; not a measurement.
{"formula": "MnNiSb", "space_group": "F-43m", "property": "sound speeds, the Debye temperature, and rough estimates of the thermal conductivity", "method": {"name": "Christoffel's equation for sound, starting from the crystal as relaxed in optB88-vdW", "program": "VASP 6.6.1", "run_in": "optB88-vdW", "by_quantity": ["Debye temperature, longitudinal speed of sound, transverse speed of sound: optB88-vdW, from the elastic constants"], "in_general": "The elastic constants, from strained cells in the ground state's own method, give the speeds and the Debye temperature. Cahill's model gives the conductivity of a glass, and Slack's formula a rough one for the crystal, with no scattering calculated and the anharmonicity guessed from Poisson's ratio. In our test on 51 measured crystals, with r²SCAN's elastic constants, Slack's was typically off by a factor of 2.6, either way. The ground state's own program gives the stresses. Our own scripts fit the elastic constants to them, and apply the published formulas."}, "structure": {"cell": {"a": 5.908}, "sites": [["Mn", "4a", 0, 0, 0], ["Ni", "4c", 0.25, 0.25, 0.25], ["Sb", "4b", 0.5, 0.5, 0.5]], "relaxed_in": "optB88-vdW", "starting_structure": "a measured one from the Crystallography Open Database"}, "values": {"longitudinal_sound_speed_of_a_polycrystal_in_km/s": 4.8, "shear_sound_speed_of_a_polycrystal_in_km/s": 2.5, "Debye_mean_of_the_sound_speeds_in_km/s": 2.8, "highest_sound_speed_in_any_direction_in_km/s": 4.89, "lowest_sound_speed_in_any_direction_in_km/s": 2.32, "acoustic_impedance_of_a_polycrystal_in_MRayl": 36.4, "Debye_temperature_from_the_elastic_constants_in_K": 323, "least_lattice_thermal_conductivity_at_300_K_by_Cahill's_model_in_W/(m_K)": 0.75, "lattice_thermal_conductivity_at_300_K_by_Slack's_formula_in_W/(m_K)": null}, "notes_on_the_results": {"notes": ["Sound, from the elastic constants by VASP's optB88-vdW: in a polycrystal 4.80 km/s lengthwise and 2.50 in shear, from a bulk modulus of 111 GPa, a shear modulus of 47.5 GPa and a density of 7.58 g/cm³. Its acoustic impedance is 36.4 MRayl.", "The three waves' speeds in km/s are 4.67, 2.63 and 2.63 along a. Over all directions they range from 2.32 to 4.89.", "Debye temperature: 323 K, from a mean speed of 2.80 km/s, which is over the single crystal's directions and weights the slowest waves most.", "Cahill's model gives 0.75 W/(m K) at 300 K for the conductivity that its lattice would have as a glass, which is roughly the least that it could have.", "In optB88-vdW it is a metal, whose electrons carry and scatter heat, so Slack's estimate is left out."]}, "run_times": {"this_calculation": ["The learned potential PET-OMat, finite-difference Hessian to precondition DFT's relaxation, 3 runs (3 atoms): 1 to 11 s each on 4 vCPUs (Intel Xeon), summing to 21 s.", "VASP, optB88-vdW relaxation in a fixed cell for the elastic constants, 3 runs (3 atoms, 18×18×18 k-mesh, spin-polarised): from 2.2 min (1 step) to 21 min (3 steps) on 16 vCPUs, summing to 43 min.", "Together these used 12 vCPU-hours."]}}